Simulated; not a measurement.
{"fragment": "CH3C(CH)C(CH2)CH2", "formula": "C6H8", "face": "Ru(10-15)", "about": "Part of a network of reactions for the thermal atomic layer deposition of Ru on itself. The slab was cut from the crystal at rev-vdW-DF2's lattice (a = 2.711, c = 4.276 Å), and is 7.2 Å thick, with its lowest 50% of atoms held. It has narrow (0001) terraces, between steps of both close-packed sorts. In rev-vdW-DF2's tests of this slab with Cl, CO and an adatom, a finer k-mesh than the energies' moved an energy of adsorption by up to 0.01 eV (0.6%), a wider cell (where the site was the same) by 0.01 eV (0.6%), and more held layers by 0.13 eV (7.0%), where the percentages are of those energies' mean size.", "method": "Plane-wave PAW DFT. rev-vdW-DF2 made the structures and vibrations, from starts that learned potentials proposed, and r²SCAN+rVV10, optB88-vdW and RPBE are single points on those structures. optB88-vdW is close kin to rev-vdW-DF2, so their agreement shows little, and RPBE has no dispersion, so it binds large fragments too weakly. A star marks what is adsorbed. Each fragment is alone in its cell on a clean face, where a film that grows is crowded and rough. Energies are electronic, with no zero-point energy unless they say so. The slab is Ru80, with its lowest 40 atoms held, in a cell of 1.35 nm² by 25 Å, with a dipole correction. Its k-mesh is 2×2 shifted for structures and 3×3 for energies, which are extrapolated from a Gaussian smearing of 0.2 eV. Each energy had a search for lower electronic states. rev-vdW-DF2's also tested for a magnet, and the other methods have spin only where it found one. Free molecules and solids were relaxed in rev-vdW-DF2 too, in cells and meshes of their own, and each method has one cutoff for them and the slab. Atoms count as bonded within 1.22 times the sum of their covalent radii plus 0.1 Å, and hollows of different stacking aren't told apart. Wavenumbers are with the slab held still, so by the reduced mass the stretch of a bond to one of its atoms is too low, by up to about half where that atom is much the lighter.", "search": "The learned potential PET-MAD relaxed 112 starts, which were made by docking it at random sites. It then tried 96 changes to the lowest. Another learned potential relaxed 144 more starts. DFT relaxed 5 of the proposed structures.", "known_errors": ["Against 9 binding energies of H, O and small molecules on Ru, Rh and Ir, derived from measurements, the mean absolute error was 0.33 eV (29% of the mean size) in rev-vdW-DF2, 0.49 (43%) in r²SCAN+rVV10, 0.33 (29%) in optB88-vdW and 0.29 (25%) in RPBE. In rev-vdW-DF2, all of them were too strong. RPBE's error is mostly that of NH₃ and two alkanes, which it binds too weakly or not at all. In rev-vdW-DF2, 7 differences between them of over 0.2 eV (0.61 on average) were 25% off, and 100% had the right sign. So rev-vdW-DF2 missed our pass mark (0.2 eV and 25%, with differences under 50% off and 85% right in sign). Trends between faces are barely tested. No measured case had a halogen, a precursor or a large ligand, or was on Mo or a compound.", "A random 75 early fragments were searched again, about three times as hard and from another seed. In rev-vdW-DF2 that found a state over 0.1 eV lower (3% of a mean formation energy) in 6 of them, by at most 0.8 eV. The larger ones among them had had about 50 to 65 starts on PET-MAD, where later ones have 112."], "first_starts_that_became_something_else_on_PET-MAD": {"CH3C(C)C(CH2)CH2* + H*": 1, "cyclo[C(C(CH)(CH3))CH2CH2]*": 1, "cyclo[C(CH2)C(CH3)CHCH2]*": 1, "cyclo[C(CH2)2C(CH3)CH]*": 1}, "formation_energy_eV": {"reaction": "6 CH4(g) → CH3C(CH)C(CH2)CH2* + 8 H2(g)", "rev-vdW-DF2": 3.56, "r²SCAN+rVV10": 3.97, "optB88-vdW": 3.69, "RPBE": 5.86, "range": "2.30 eV, 54% of their mean size (0.41 eV without RPBE)", "signs": "agree"}, "in_rev-vdW-DF2": {"bonded": "C to 3 Ru; C to 1 Ru (×3)", "bonds_to_the_slab_Å": {"C1–Ru(s)": [2.06, 2.19, 2.31], "C3–Ru(s)": [2.16], "C9–Ru(s)": [2.15], "C12–Ru(s)": [2.16]}, "own_bonds_Å": {"C1–H2": 1.15, "C1–C3": 1.45, "C3–C4": 1.52, "C3–C8": 1.47, "C8–C9": 1.46, "C8–C12": 1.44}, "bader_charge_e": -0.69, "bader_charges_e": {"C1": -0.39, "C3": -0.09, "C4": 0.03, "C8": -0.06, "C9": -0.17, "C12": -0.15}, "work_function_eV": {"clean": 4.87, "with_it": 4.39}, "d_band_centre_of_the_bonded_atoms_when_clean_eV": -1.43, "largest_move_of_a_slab_atom_Å": 0.12, "wavenumbers_cm-1": "98 118 134 148 208 305 337 378 390 415 460 527 556 604 645 702 728 743 867 919 930 978 989 996 1042 1151 1222 1281 1321 1354 1406 1415 1427 1439 2504 2929 2982 2990 2991 3021 3055 3072", "poses_and_their_eV_above_it_on_the_structures_mesh": [["C to 3 Ru; C to 1 Ru (×3)", 0.0], ["C to 2 Ru; C to 1 Ru (×3)", 0.08], ["C to 3 Ru; H to 1 Ru; C to 1 Ru (×3); C to 2 Ru", 0.12], ["C to 3 Ru; C to 1 Ru (×3); C to 2 Ru", 0.28], ["C to 3 Ru; H to 1 Ru; C to 1 Ru (×3); C to 2 Ru", 0.51]], "structure_Å": "C1 0.00 0.00 1.20; H2 -0.14 -1.00 1.74; C3 -0.56 1.11 1.94; C4 -1.48 0.83 3.11; H5 -1.00 1.12 4.06; H6 -1.73 -0.24 3.16; H7 -2.43 1.38 3.04; C8 -0.09 2.49 1.74; C9 -0.95 3.62 2.04; H10 -1.85 3.42 2.63; H11 -0.43 4.53 2.35; C12 1.27 2.74 1.32; H13 1.66 3.73 1.55; H14 1.99 1.93 1.49; Ru(s) 0.84 -0.04 -0.69; Ru(s) -1.11 -1.65 0.02; Ru(s) -1.49 1.05 -0.01; Ru(s) -1.72 3.79 0.04; Ru(s) 0.60 2.68 -0.74"}, "run_times": ["a search for a fragment's poses with the learned potential PET-MAD (94 atoms): 1,000 s on 16 vCPUs (Intel Xeon).", "relaxations with a learned potential, and not DFT (94 atoms): 35 s on one shared H100.", "rev-vdW-DF2 relaxation of a slab, 6 runs (80 to 94 atoms): 45 to 736 s each on 16 vCPUs (AMD EPYC, Intel Xeon).", "rev-vdW-DF2 single point on a slab, with a search for lower electronic states, 4 runs (80 to 94 atoms): 31 to 758 s each on 16 vCPUs (AMD EPYC).", "r²SCAN+rVV10 single point on a slab, with a search for lower electronic states, 2 runs (80 to 94 atoms): 170 to 257 s each on 16 vCPUs (AMD EPYC).", "optB88-vdW single point on a slab, with a search for lower electronic states, 2 runs (80 to 94 atoms): 45 to 90 s each on 16 vCPUs (AMD EPYC).", "RPBE single point on a slab, with a search for lower electronic states, 2 runs (80 to 94 atoms): 39 to 54 s each on 16 vCPUs (AMD EPYC).", "rev-vdW-DF2 force constants of an adsorbate by finite differences in the DFT code, 3 runs (94 atoms): 681 to 1,428 s each on 16 vCPUs (AMD EPYC, Intel Xeon)."]}